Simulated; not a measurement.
{"formula": "CuAlTeSe", "space_group": "I2_12_12_1", "property": "Bader charges", "method": {"name": "r²SCAN, with Bader's analysis of the density", "program": "our DFT code", "known_error": "In our tests on over 100 crystals, our DFT code's and VASP's mean charges of an element differed by 0.01 e in the median, and by about 0.3 e at most, in perchlorates, where our DFT code's match a calculation with all the electrons."}, "notes": ["A Bader charge is not an oxidation state: in a salt it's usually smaller, and in an alloy it also counts how the atoms share the space.", "Our own script averages the atoms' charges, and gives any maximum of the density on a bond between two like atoms of a non-metal or metalloid to those atoms.", "The values leave out spin–orbit coupling.", "The remaining notes are on the crystal's structure and ground state.", "r²SCAN puts Cu's and Ag's filled d levels too high, so such a compound's gap is typically 0.6 to 1.1 eV too narrow, and can close.", "With spin–orbit coupling a gap in r²SCAN is usually too narrow, so it needn't be nearer the real one than the gap without."], "values": {"mean_charges_e": {"Cu": 0.32, "Al": 2.1, "Te": -1.12, "Se": -1.3}, "mean_basin_volumes_Å3": {"Cu": 16.2, "Al": 7.5, "Te": 40.4, "Se": 33.7}}, "structure": {"cell": {"a": 5.835, "b": 5.831, "c": 11.495}, "sites": [["Cu", "4c", 0, 0.25, 0.1362], ["Al", "4c", 0, 0.25, 0.6341], ["Te", "4b", 0.25, 0.0091, 0], ["Se", "4a", 0.7447, 0, 0.25]], "relaxed_in": "r²SCAN", "starting_structure": "a calculated one from the Open Quantum Materials Database"}, "ground_state": {"method": "r²SCAN", "program": "our DFT code", "energy_above_hull_meV_per_atom": 26, "magnetic_order": "none"}, "run_times": {"this_property": ["Our DFT code, r²SCAN single point with Bader charges (8 atoms, 200 k-points): 22 s on 4 vCPUs (AMD EPYC)."]}}